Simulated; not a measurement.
{"formula": "C19H14N2O4", "space_group": "P-1", "property": "refractive index and optical absorption", "method": {"name": "r²SCAN+rVV10 by independent particles, moved to HSE06's gap, without excitons, local fields, phonons or spin–orbit coupling", "program": "dft", "known_error": "In our tests on three crystals of molecules or rare-gas atoms the refractive index was 6 to 9% too high, partly because their relaxed cells are denser than the measured ones."}, "notes": ["Local fields, which are strong in a molecule or a molecular ion, would lower the index most along its bonds, and can halve the birefringence, though they hardly changed a carbonate's.", "The onsets rest on HSE06's gap, which is too narrow in such crystals, and leave out excitons, which lower a real edge and so take back much of that error, or reverse it. In our two tests, that gap lay 0.3 and 0.4 eV above the measured edge of absorption.", "Coordinates of k are in the reciprocal axes of the conventional cell."], "caution": "The crystal's structure or ground state is in some doubt; see the notes after the results.", "values": {"refractive_index_at_long_wavelengths": 2.05, "electronic_permittivity": 4.19, "refractive_index_at_589_nm": 2.41, "refractive_index_at_589_nm_by_polarisation": {"at 43° from c": 1.56, "at 44° from a": 2.12, "at 47° from c": 3.24}, "birefringence_at_long_wavelengths": 0.974, "birefringence_at_589_nm": 1.683, "abbe_number": null, "onset_of_direct_absorption_at_1_per_μm_eV": 2.23, "onset_above_band_gap_eV": 0.08, "onset_of_direct_absorption_at_10_per_μm_eV": 2.38, "direct_absorption_at_589_nm_per_μm": 0, "efficiency_of_an_ideal_solar_cell_0.5_μm_thick_by_direct_absorption_percent": 17.0}, "structure": {"cell": {"a": 5.681, "b": 9.858, "c": 12.774, "alpha": 84.09, "beta": 88.83, "gamma": 77.96}, "sites": [["C", "2i", 0.026, 0.0313, 0.3028], ["C", "2i", 0.0106, 0.191, 0.5497], ["C", "2i", 0.0181, 0.414, 0.7308], ["C", "2i", 0.0372, 0.145, 0.2208], ["C", "2i", 0.0359, 0.2944, 0.7992], ["C", "2i", 0.1555, 0.7199, 0.1326], ["C", "2i", 0.1897, 0.4795, 0.2722], ["C", "2i", 0.2077, 0.814, 0.3998], ["C", "2i", 0.1933, 0.9729, 0.6412], ["C", "2i", 0.2123, 0.0891, 0.5692], ["C", "2i", 0.229, 0.92, 0.3255], ["C", "2i", 0.2584, 0.6191, 0.511], ["C", "2i", 0.2511, 0.1348, 0.1535], ["C", "2i", 0.2708, 0.2408, 0.0804], ["C", "2i", 0.3157, 0.8593, 0.9912], ["C", "2i", 0.3651, 0.6135, 0.1343], ["C", "2i", 0.3797, 0.4937, 0.206], ["C", "2i", 0.4504, 0.3675, 0.9384], ["C", "2i", 0.4665, 0.2504, 0.0088], ["H", "2i", -0.0134, 0.9131, 0.0627], ["H", "2i", 0.122, 0.331, 0.0746], ["H", "2i", 0.1685, 0.4247, 0.6792], ["H", "2i", 0.1944, 0.211, 0.8011], ["H", "2i", 0.1975, 0.386, 0.3257], ["H", "2i", 0.2645, 0.5145, 0.4884], ["H", "2i", 0.2895, 0.4496, 0.938], ["H", "2i", 0.341, 0.6177, 0.5879], ["H", "2i", 0.3823, 0.0971, 0.532], ["H", "2i", 0.3969, 0.9175, 0.2837], ["H", "2i", 0.3941, 0.0435, 0.1607], ["H", "2i", 0.3758, 0.7967, 0.7188], ["H", "2i", 0.4493, 0.1118, 0.3628], ["H", "2i", 0.4577, 0.5867, 0.7939], ["O", "2i", -0.0101, 0.3101, 0.4846], ["O", "2i", 0.1306, 0.7503, 0.7936], ["O", "2i", 0.2793, 0.969, 0.9308], ["O", "2i", 0.3748, 0.6959, 0.4326], ["N", "2i", 0.1435, 0.8364, 0.0634], ["N", "2i", 0.3885, 0.8654, 0.6548]], "relaxed_in": "r²SCAN+rVV10", "starting_structure": "a measured one from the Crystallography Open Database"}, "ground_state": {"method": "r²SCAN+rVV10", "program": "dft", "energy_above_hull_meV_per_atom": 228, "magnetic_order": "none"}, "notes_on_the_results": {"notes": ["Every transition is moved up by 0.65 eV, which makes the least direct gap 2.23 eV, as in HSE06. The band gap in HSE06 is 2.16 eV, and without phonons nothing is absorbed between the two.", "The transition across r²SCAN+rVV10's least direct gap, at the zone-boundary point k = (0.5, 0, 0), is weak: its Kane energy 2|p|²/m is 0.39 eV, as a mean over polarisations. The first transition at that point whose mean Kane energy is 1 eV or more lies 1.04 eV higher.", "Some polarisation reaches 1 per μm at 2.23 eV, and at 3.22 eV all of them do, a spread of 0.98 eV. The first polarisation lies at 44° from c and the last at 42° from c, 86° apart.", "Up to 9 eV, the mean ε₂, smoothed by 0.1 eV, has 5 peaks, of which the lowest in energy and the most prominent are 3.1 at 2.5 eV, 5.1 at 3.3 eV, 4.6 at 5.3 eV and 1.9 at 6.6 eV.", "The mean index doesn't rise from 656 nm to 486, where it is 2.27 and 2.25, so it has no Abbe number.", "Sunlight (AM1.5G) offers 11.4 mA/cm² above the band gap of 2.16 eV, of which a film 500 nm thick on a mirror, with no reflection at its front, absorbs 10.0 by direct transitions. With only the radiative loss of a perfect absorber with that gap, a film's efficiency would be 17.0%.", "The remaining notes are on the crystal's structure and ground state.", "In our tests on crystals of molecules, so narrow a gap in r²SCAN+rVV10 was typically 25 to 40% narrower than HSE06's, which may itself be too narrow."]}, "run_times": {"this_property": ["HSE06 single point with band energies (78 atoms, 16 k-points, bands at 4 k-points): 81 s on 32 vCPUs (Intel Xeon).", "r²SCAN+rVV10 single point with independent-particle optics (78 atoms, 30 k-points, 301 bands, k·p interpolation between the k-points): 65 s on 16 vCPUs (AMD EPYC).", "r²SCAN+rVV10 single point with independent-particle optics (78 atoms, 30 k-points, 1 k-point for the optics, 99 empty bands): 34 s on 16 vCPUs (AMD EPYC).", "Together these used 70 vCPU-minutes."]}}